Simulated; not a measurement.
{"material": "amorphous Dy₂O₃ on GaN", "family": "amorphous insulators on GaN and silicon carbide", "design": {"channel": "GaN", "host": "Dy", "guest": null, "share": 0.3, "nitrogen": 0}, "what": "one cell of amorphous Dy₂O₃", "formula": "Dy38O57", "method": "Quenched from the melt with the learned potential PET-MAD, which also gave the vibrations, and relaxed with its cell in r²SCAN (our DFT code). The gap with vibrations is from one snapshot, so its difference from the gap at rest is noisy. A gap is at Γ. It passes over one filled level for every 20 anions, and up to as many empty ones that are spread over fewer than ten atoms. The optical permittivity is from r²SCAN in VASP.", "check_against_measurements": {"summary": "Barriers for holes were compared with 18 photoemission values from three groups, mostly of simple oxides on GaN. A change of insulator within one group's values was 0.63 eV off, against 1.03 eV for predicting no change, but among the metal oxides alone it was hardly better than predicting no change. Barriers for electrons failed the same check (1.6 eV off, no better than no change), and oxynitrides, the interface's own dipole and the other properties are unchecked.", "properties": {"barrier for holes": {"bar": "missed, with an error in a change of 0.63 eV, where 0.5 was allowed and predicting no change gives 1.03", "least_change_taken_as_resolved": "0.65 eV"}}, "failed": {"barrier for electrons": "an error in a change of 1.63 eV, against a bar of 0.50 and 1.60 for predicting no change"}}, "known_limit": "Against 12 measured cases on GaN and SiC, ten of this method's conduction edges were within about 0.8 eV, as often high as low. MgO's was about 3 eV too low, and that of an oxide of Al and Ti 1.5 eV too high. So a change in the barrier for electrons between insulators was no better than predicting none. Where our DFT code holds a lanthanide's 4f shell in the core, it uses pslibrary's PAW files with an added f projector. That projector was set by agreement with VASP, so a repeat in VASP isn't wholly independent.", "caveats": ["The learned potential treated Dy as Y. DFT has Dy with its 4f shell in the core, so the edges leave out any 4f levels.", "By our own rule, a cell is partly crystallised if its cations' strongest Bragg peak is over half a perfect crystal's. Glassy ones have 0.15 to 0.4 of it, and some lie between.", "The hybrid's gaps of these glasses can miss those of real films by about 2 eV either way. Silica's is 9.9 eV against a measured 8.9 (Afanas'ev and Stesmans, 2000), and MgO's barriers on GaN are 2.3 eV for holes and 0.1 for electrons, against a measured 1.2 and 2.8 (Supardan and colleagues, 2019)."], "quench_ps": 13.8, "partly_crystallised": false, "density_g_cm3": 7.949, "optical_permittivity_zz": 3.702, "gap_ev": {"r2scan": 3.838, "hse06": 4.826, "dielectric_dependent_pbe0": 5.737, "dielectric_dependent_pbe0_with_vibrations": 5.441}, "cations": {"Dy": {"anions_around": 6.079, "median_bond_angstrom": 2.277}}, "largest_force_left_ev_angstrom": 0.012, "structure_from_learned_potential": {"lattice_angstrom": [[11.501, 0.0, 0.0], [0.0, 11.501, 0.0], [0.0, 0.0, 11.501]], "sites_fractional": [["Dy", 0.1315, 0.718, 0.9931], ["Dy", 0.4203, 0.768, 0.8044], ["O", 0.3293, 0.2832, 0.0753], ["Dy", 0.9623, 0.1474, 0.2244], ["O", 0.695, 0.6358, 0.5234], ["O", 0.5881, 0.7587, 0.175], ["O", 0.5463, 0.0091, 0.2894], ["Dy", 0.1974, 0.2557, 0.7633], ["O", 0.0941, 0.2599, 0.1543], ["Dy", 0.9051, 0.2498, 0.9251], ["O", 0.5547, 0.1572, 0.8078], ["O", 0.9676, 0.9506, 0.8068], ["Dy", 0.9352, 0.9414, 0.9991], ["O", 0.9681, 0.1308, 0.4208], ["O", 0.7942, 0.1335, 0.8199], ["O", 0.3093, 0.0937, 0.8774], ["O", 0.561, 0.9051, 0.7633], ["O", 0.8405, 0.3809, 0.77], ["O", 0.1616, 0.4832, 0.2535], ["Dy", 0.2174, 0.1293, 0.0342], ["Dy", 0.6002, 0.7134, 0.3662], ["O", 0.322, 0.6025, 0.8595], ["Dy", 0.1662, 0.9609, 0.8014], ["O", 0.6078, 0.3015, 0.1102], ["Dy", 0.1954, 0.613, 0.6961], ["O", 0.8671, 0.1146, 0.0625], ["Dy", 0.9586, 0.7822, 0.6877], ["O", 0.3601, 0.3523, 0.8362], ["O", 0.1096, 0.5297, 0.9982], ["Dy", 0.9014, 0.9235, 0.4023], ["Dy", 0.4219, 0.0546, 0.7169], ["Dy", 0.4875, 0.9228, 0.1264], ["Dy", 0.1827, 0.8984, 0.2256], ["Dy", 0.3812, 0.0777, 0.3582], ["O", 0.3864, 0.4327, 0.3465], ["O", 0.123, 0.7618, 0.7974], ["O", 0.7368, 0.1503, 0.583], ["Dy", 0.5254, 0.6495, 0.028], ["O", 0.0222, 0.2189, 0.6484], ["O", 0.6036, 0.4022, 0.8596], ["O", 0.866, 0.4102, 0.4895], ["Dy", 0.731, 0.4339, 0.1601], ["Dy", 0.2574, 0.3259, 0.2562], ["Dy", 0.3145, 0.5972, 0.2616], ["O", 0.5661, 0.8377, 0.5086], ["O", 0.2177, 0.732, 0.1631], ["O", 0.088, 0.202, 0.9055], ["Dy", 0.3752, 0.8292, 0.5187], ["O", 0.5528, 0.3831, 0.6129], ["O", 0.2522, 0.9414, 0.4058], ["O", 0.7758, 0.0482, 0.3398], ["O", 0.7047, 0.5904, 0.0415], ["O", 0.7983, 0.9002, 0.5888], ["Dy", 0.495, 0.2558, 0.9652], ["Dy", 0.7578, 0.5312, 0.8681], ["Dy", 0.1332, 0.0922, 0.5073], ["O", 0.005, 0.9574, 0.2372], ["O", 0.3186, 0.0205, 0.1749], ["O", 0.3978, 0.5377, 0.1016], ["O", 0.7523, 0.8853, 0.0126], ["O", 0.3179, 0.8896, 0.7043], ["Dy", 0.0131, 0.4539, 0.1404], ["Dy", 0.6754, 0.2758, 0.7211], ["Dy", 0.6643, 0.007, 0.8916], ["Dy", 0.5485, 0.4023, 0.4239], ["Dy", 0.6687, 0.145, 0.1995], ["O", 0.8803, 0.5571, 0.2263], ["O", 0.3694, 0.66, 0.6323], ["O", 0.8641, 0.4102, 0.0137], ["O", 0.1379, 0.9411, 0.0017], ["O", 0.2407, 0.1964, 0.3877], ["O", 0.028, 0.9365, 0.5663], ["O", 0.4326, 0.8094, 0.9854], ["O", 0.5657, 0.0731, 0.041], ["Dy", 0.8099, 0.2415, 0.4306], ["Dy", 0.894, 0.0664, 0.6668], ["Dy", 0.2806, 0.4571, 0.9777], ["Dy", 0.469, 0.4878, 0.7456], ["O", 0.8182, 0.6853, 0.7657], ["O", 0.4534, 0.0428, 0.5291], ["O", 0.4076, 0.7191, 0.369], ["O", 0.573, 0.6423, 0.8134], ["O", 0.8035, 0.7687, 0.3345], ["O", 0.6589, 0.523, 0.3218], ["Dy", 0.7948, 0.7325, 0.1385], ["Dy", 0.9751, 0.415, 0.6418], ["O", 0.8276, 0.2828, 0.2439], ["Dy", 0.6357, 0.0156, 0.4751], ["O", 0.0182, 0.6181, 0.5978], ["Dy", 0.6726, 0.7604, 0.6609], ["Dy", 0.839, 0.5817, 0.4145], ["O", 0.6147, 0.2326, 0.374], ["O", 0.9615, 0.7592, 0.0501], ["O", 0.2364, 0.1046, 0.663], ["O", 0.1525, 0.4336, 0.713]]}, "structure_after_r2scan": {"lattice_angstrom": [[11.549, -0.436, -0.818], [-0.436, 11.098, 0.232], [-0.818, 0.232, 11.629]], "sites_fractional": [["Dy", 0.1703, 0.7151, 0.9683], ["Dy", 0.4317, 0.7706, 0.7942], ["O", 0.313, 0.2743, 0.0561], ["Dy", 0.9975, 0.1487, 0.2341], ["O", 0.7616, 0.685, 0.5549], ["O", 0.5277, 0.7224, 0.192], ["O", 0.522, 0.9714, 0.297], ["Dy", 0.1833, 0.2549, 0.7298], ["O", 0.0543, 0.3137, 0.137], ["Dy", 0.9394, 0.2773, 0.9619], ["O", 0.5423, 0.1548, 0.8243], ["O", 0.9747, 0.9534, 0.7853], ["Dy", 0.9475, 0.9139, 0.9627], ["O", 0.9903, 0.1201, 0.4243], ["O", 0.7972, 0.1334, 0.8652], ["O", 0.2774, 0.0959, 0.8428], ["O", 0.5645, 0.9193, 0.7498], ["O", 0.8379, 0.3946, 0.8023], ["O", 0.1868, 0.5081, 0.2437], ["Dy", 0.197, 0.113, 0.0014], ["Dy", 0.6128, 0.7199, 0.3774], ["O", 0.3031, 0.6351, 0.865], ["Dy", 0.1562, 0.9468, 0.7557], ["O", 0.6001, 0.3089, 0.126], ["Dy", 0.1873, 0.6335, 0.6802], ["O", 0.0091, 0.0835, 0.053], ["Dy", 0.9324, 0.7713, 0.6733], ["O", 0.3545, 0.3549, 0.8168], ["O", 0.0956, 0.5311, 0.9751], ["Dy", 0.8878, 0.9299, 0.4232], ["Dy", 0.4067, 0.0622, 0.6975], ["Dy", 0.4424, 0.8976, 0.1304], ["Dy", 0.1574, 0.8808, 0.1983], ["Dy", 0.381, 0.0816, 0.3319], ["O", 0.398, 0.406, 0.3283], ["O", 0.1047, 0.7517, 0.7816], ["O", 0.7234, 0.1801, 0.5968], ["Dy", 0.5253, 0.6398, 0.0291], ["O", 0.9853, 0.2367, 0.644], ["O", 0.6008, 0.4056, 0.868], ["O", 0.847, 0.4106, 0.5052], ["Dy", 0.7467, 0.4333, 0.1831], ["Dy", 0.2477, 0.3314, 0.218], ["Dy", 0.3584, 0.597, 0.2406], ["O", 0.5708, 0.8326, 0.5196], ["O", 0.2797, 0.7591, 0.1391], ["O", 0.1026, 0.2633, 0.8895], ["Dy", 0.3833, 0.809, 0.5039], ["O", 0.5492, 0.3817, 0.6163], ["O", 0.2576, 0.905, 0.3745], ["O", 0.7543, 0.0552, 0.3799], ["O", 0.7093, 0.6045, 0.0651], ["O", 0.7938, 0.932, 0.6048], ["Dy", 0.4839, 0.2597, 0.9684], ["Dy", 0.757, 0.5418, 0.8965], ["Dy", 0.1523, 0.0279, 0.4643], ["O", 0.006, 0.9413, 0.2819], ["O", 0.2977, 0.0171, 0.1564], ["O", 0.3839, 0.5175, 0.0727], ["O", 0.7784, 0.8932, 0.0304], ["O", 0.3086, 0.8787, 0.6823], ["Dy", 0.0227, 0.5156, 0.139], ["Dy", 0.6699, 0.2795, 0.7479], ["Dy", 0.6372, 0.9939, 0.9262], ["Dy", 0.5585, 0.3834, 0.4278], ["Dy", 0.6438, 0.1404, 0.2259], ["O", 0.898, 0.5713, 0.2538], ["O", 0.3689, 0.6484, 0.6369], ["O", 0.8547, 0.4269, 0.0384], ["O", 0.1471, 0.9143, 0.9648], ["O", 0.1961, 0.1617, 0.3121], ["O", 0.0427, 0.9008, 0.5645], ["O", 0.4953, 0.8314, 0.9679], ["O", 0.5492, 0.0679, 0.0598], ["Dy", 0.853, 0.2287, 0.4549], ["Dy", 0.8679, 0.0905, 0.7081], ["Dy", 0.2469, 0.4391, 0.936], ["Dy", 0.4666, 0.4846, 0.7285], ["O", 0.8272, 0.717, 0.8128], ["O", 0.4311, 0.0343, 0.5186], ["O", 0.4304, 0.6718, 0.4013], ["O", 0.5772, 0.6461, 0.8083], ["O", 0.7947, 0.7761, 0.3315], ["O", 0.6679, 0.5257, 0.3458], ["Dy", 0.8331, 0.746, 0.1597], ["Dy", 0.9547, 0.4276, 0.6718], ["O", 0.8263, 0.2565, 0.2586], ["Dy", 0.6229, 0.0272, 0.497], ["O", 0.9996, 0.614, 0.5892], ["Dy", 0.6748, 0.7778, 0.6831], ["Dy", 0.8541, 0.5908, 0.4332], ["O", 0.5577, 0.1997, 0.3688], ["O", 0.007, 0.7507, 0.0865], ["O", 0.227, 0.1145, 0.6201], ["O", 0.1478, 0.4495, 0.7218]]}, "run_times": ["r²SCAN and HSE06 on the channel's crystal in our DFT code (4 atoms): 11 s on 16 vCPUs (Intel Xeon).", "melt, quench and vibrations of the glass with PET-MAD, 6 runs (95 atoms): 777 to 1,627 s each on 4 vCPUs (Intel Xeon).", "r²SCAN relaxation of the glass in our DFT code, 6 runs (95 atoms): 201 to 545 s each on 16 vCPUs (AMD EPYC, Intel Xeon).", "levels of the glass in our DFT code, once with HSE06 and twice with dielectric-dependent PBE0, 6 runs (95 atoms): 200 to 329 s each on 16 vCPUs (AMD EPYC).", "melt and quench of the insulator on the channel with PET-MAD, 10 runs (277 atoms): 1,134 to 7,802 s each on 16 vCPUs (AMD EPYC).", "r²SCAN relaxation of the stack in our DFT code, 10 runs (367 atoms): 356 to 1,634 s each on 16 vCPUs (AMD EPYC, Intel Xeon)."]}